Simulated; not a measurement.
{"formula": "FeCo2Al3", "space_group": "P4/mmm", "property": "phonon-limited electrical resistivity", "method": {"name": "An attempt at harmonic phonons and their coupling to each spin's electrons by linear response in PBEsol, without spin–orbit coupling", "program": "dft", "known_error": "It leaves out magnons and disorder of the spins, and in our tests it gave 0.24 to 0.79 times the measured resistivities of seven magnets that are ordered at 300 K, and Fe's current a polarisation of 21%, against 77% measured in a film (arXiv:2412.20531)."}, "notes": ["It's in PBEsol since we don't run r²SCAN's linear response on magnets.", "The remaining notes are on the crystal's structure and ground state.", "r²SCAN puts the magnetic metals Cr, Fe and Co too low in energy beside many of their compounds, so one that has been made can seem unstable, most of all where that element is among its competing phases.", "r²SCAN can give a metal moments that are too large, or that the real one lacks, and can choose the wrong order."], "values": {"resistivity_300K_microohm_cm": null}, "structure": {"cell": {"a": 2.791, "c": 9.054}, "sites": [["Fe", "1a", 0, 0, 0], ["Co", "2g", 0, 0, 0.3398], ["Al", "1d", 0.5, 0.5, 0.5], ["Al", "2h", 0.5, 0.5, 0.179]], "relaxed_in": "r²SCAN", "starting_structure": "a calculated one from the Alexandria database"}, "ground_state": {"method": "r²SCAN", "program": "dft", "energy_above_hull_meV_per_atom": 12, "magnetic_order": "antiferromagnetic"}, "notes_on_the_results": {"notes": ["No value is given. PBEsol loses its moments, so the response would be of another state than the ground state's. Either state may be the real one."]}, "run_times": {"this_property": ["PBEsol single point, 3 runs (12 atoms): from 8 s (64 k-points, spin-polarised) to 12 s (648 k-points, spin-polarised) on 4 vCPUs, summing to 31 s.", "PBEsol relaxation (12 atoms, 256 k-points, spin-polarised, 8 steps): 21 s on 16 vCPUs (Intel Xeon).", "PBEsol relaxation (12 atoms, 294 k-points, 4 steps): 29 s on 4 vCPUs (Intel Xeon).", "Together these used 9.6 vCPU-minutes."]}}